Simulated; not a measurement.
{"step": "CH2CHCH* → C2H2* + CH2*", "face": "Ni₂Al₃(10-11)", "about": "Part of a network of reactions for the thermal atomic layer deposition of Ni2Al3 on itself. The slab was cut from the crystal at rev-vdW-DF2's lattice (a = 4.023, c = 4.895 Å), and is 8.5 Å thick, with its lowest 56% of atoms held and Al outermost. In rev-vdW-DF2 it had the lowest surface energy of 27 endings of 9 low-index faces that aren't polar, each in its smallest cell, at chemical potentials midway between those of the film's equilibria with its two neighbouring solids. In rev-vdW-DF2's tests of this slab with Cl, CO and an adatom, a finer k-mesh than the energies' moved an energy of adsorption by up to 0.01 eV (0.9%), a wider cell (where the site was the same) by 0.01 eV (0.9%), and more held layers by 0.04 eV (2.9%), where the percentages are of those energies' mean size.", "method": "Plane-wave PAW DFT in our DFT code. rev-vdW-DF2 made the structures and vibrations, from starts that learned potentials proposed, and r²SCAN+rVV10, optB88-vdW and RPBE are single points on those structures. optB88-vdW is close kin to rev-vdW-DF2, so their agreement shows little, and RPBE has no dispersion, so it binds large fragments too weakly. A star marks what is adsorbed. Each fragment is alone in its cell on a clean face, where a film that grows is crowded and rough. Energies are electronic, with no zero-point energy unless they say so. The slab is Al60Ni30, with its lowest 50 atoms held, in a cell of 1.21 nm² by 25 Å, with a dipole correction. Its k-mesh is 2×2 shifted for structures and 3×3 for energies, which are extrapolated from a Gaussian smearing of 0.2 eV. Each energy had a search for lower electronic states. rev-vdW-DF2's also tested for a magnet, and the other methods have spin only where it found one. Wavenumbers are with the slab held still, so by the reduced mass the stretch of a bond to one of its atoms is too low, by up to about half where that atom is much the lighter. Reactants and products are each at their lowest found, and apart, from runs that aren't among those timed here. Atoms count as bonded within 1.22 times the sum of their covalent radii plus 0.1 Å, and hollows of different stacking aren't told apart.", "search": "The learned potential PET-MAD began 18 scans and 40 guesses with the bonds half made, and refined the lowest, which it also tried at 24 other places. Another learned potential climbed from 32 copies of the lowest tops. DFT tried 3 of the lowest paths, and a lower one may exist. Moves between sites and conformers are taken to be faster than the step. One calculator jumped between all these structures, which is the likely cause of any warning on its trajectory's energy.", "known_errors": ["Against 15 barriers of small molecules on Ru, Rh, Ir and NiAl, derived from measurements (three are those of functionals that match molecular beams, one of them RPBE), the mean absolute error was 0.41 eV (46% of the mean size) in rev-vdW-DF2, 0.50 (55%) in r²SCAN+rVV10, 0.35 (39%) in optB88-vdW and 0.16 (18%) in RPBE. On average rev-vdW-DF2 put the 7 from the gas 0.56 eV (77%) too low, the 5 splittings on the surface 0.29 eV (31%) too low and the 3 recombinations 0.28 eV (22%) too high. In rev-vdW-DF2, 29 differences between them of over 0.2 eV (0.87 on average) were 58% off, and 86% had the right sign. So rev-vdW-DF2 missed our pass mark (0.2 eV and 25%, with differences under 50% off and 85% right in sign). RPBE met it. Trends between faces are barely tested. No measured case had a halogen, a precursor or a large ligand, or was on Mo or a silicide.", "A random 162 steps were searched again on PET-MAD alone, about three times as hard and from another seed. In rev-vdW-DF2 its top was over 0.1 eV lower (about 14% of a typical barrier) in 24, and that much higher in 11. Only 10 of the lower ones were converged saddles that lead to the products, and those were at most 0.5 eV lower.", "As a test of the program alone, VASP made r²SCAN+rVV10 single points on the same structures for 1099 steps of smaller fragments without spin. Its barriers differed from our DFT code's by a mean 0.004 eV (0.6% of their mean size), and by at most 0.03."], "outcome": "The top is a saddle that was converged on DFT's forces, with a negative curvature along its mode. DFT relaxations from its two sides gave the structures before and after it. Those could stop at 0.05 eV/Å, so either may be a shelf and no true minimum.", "top_above_the_reactants_eV": {"rev-vdW-DF2": 1.13, "r²SCAN+rVV10": 1.1, "optB88-vdW": 1.12, "RPBE": 1.29, "range": "0.19 eV, 16% of their mean size (0.03 eV without RPBE)"}, "reaction_energy_eV": {"rev-vdW-DF2": -0.35, "r²SCAN+rVV10": -0.36, "optB88-vdW": -0.44, "RPBE": -0.25, "range": "0.19 eV, 54% of their mean size (0.09 eV without RPBE)", "signs": "agree"}, "rates": {"about": "By transition-state theory, at kT/h over the highest in free energy of the top and the two sides, with no tunnelling, diffusion or count of equivalent paths. Where two fragments meet, a constant is per site, and is to be multiplied by both coverages. The adsorbate's atoms vibrate harmonically on a rigid slab, with imaginary modes and those under 50 cm⁻¹ raised to that, which understates the entropy of what is loosely bound.", "°C": [200, 300, 400], "forward": {"rev-vdW-DF2_zero_point_change_to_the_top_eV": -0.12, "rev-vdW-DF2_prefactor_over_the_top_at_300_°C_per_s": "4.8e+12", "log10_rate_constant_per_s": {"rev-vdW-DF2": [1.8, 3.7, 5.1], "r²SCAN+rVV10": [2.2, 4.1, 5.4], "optB88-vdW": [1.9, 3.8, 5.2], "RPBE": [0.1, 2.4, 4.0], "range": [2.1, 1.7, 1.4], "range_without_RPBE": [0.4, 0.4, 0.3]}}, "backward": {"rev-vdW-DF2_zero_point_change_to_the_top_eV": 0.01, "rev-vdW-DF2_prefactor_over_the_top_at_300_°C_per_s": "8.0e+12", "log10_rate_constant_per_s": {"rev-vdW-DF2": [-2.9, -0.2, 1.8], "r²SCAN+rVV10": [-2.7, 0.0, 1.9], "optB88-vdW": [-3.8, -0.9, 1.2], "RPBE": [-3.6, -0.7, 1.3], "range": [1.1, 0.9, 0.7], "range_without_RPBE": [1.1, 0.9, 0.7]}}}, "in_rev-vdW-DF2": {"apart": {"CH2CHCH*": "C to 2 Al; C to 1 Al (×2)", "CH2*": "C to 2 Al", "C2H2*": "C to 2 Al (×2)"}, "along_the_path": {"before": {"eV_against_the_top_on_the_structures_mesh": -1.08, "parting_C3–C5_Å": 1.54, "bonded": "C to 2 Al; C to 1 Al (×2)"}, "top": {"eV_against_the_top_on_the_structures_mesh": 0.0, "parting_C3–C5_Å": 2.06, "bonded": "C to 2 Al (×3)"}, "after": {"eV_against_the_top_on_the_structures_mesh": -0.73, "parting_C3–C5_Å": 3.1, "bonded": "C to 2 Al (×3)"}}, "at_the_top": {"bonds_to_the_slab_Å": {"C1–Al(s)": [2.05, 2.06], "C3–Al(s)": [2.04, 2.2], "C5–Al(s)": [2.03, 2.21]}, "own_bonds_Å": {"C1–H2": 1.11, "C1–C3": 1.49, "C3–H4": 1.1, "C5–H6": 1.1, "C5–H7": 1.1}, "bader_charge_e": -3.05, "bader_charges_e": {"C1": -1.3, "H2": 0.0, "C3": -0.81, "H4": 0.04, "C5": -1.01, "H6": 0.01, "H7": 0.02}, "work_function_eV": {"clean": 3.87, "with_it": 3.75}, "largest_move_of_a_slab_atom_Å": 0.57, "wavenumbers_cm-1": "345i 198 208 333 397 432 461 484 531 734 806 833 903 1013 1079 1195 1316 2877 2933 2998 3013", "structure_Å": "C1 0.00 0.00 1.34; H2 -0.36 0.47 2.27; C3 0.73 -1.29 1.52; H4 1.21 -1.38 2.50; C5 -0.18 -3.11 1.79; H6 -0.97 -3.05 2.55; H7 0.76 -3.42 2.28; Al(s) -1.48 0.52 0.02; Al(s) 1.15 1.17 0.09; Al(s) 2.03 -1.62 -0.01; Al(s) -0.68 -2.15 0.07; Al(s) -0.12 -4.72 0.27"}}, "run_times": ["a search for a fragment's poses with the learned potential PET-MAD (97 atoms): 749 s on 16 vCPUs (Intel Xeon).", "a search for a step's saddles with the learned potential PET-MAD (97 atoms): 1,414 s on 16 vCPUs (Intel Xeon).", "rev-vdW-DF2 search for a saddle and its ends in our DFT code, with the learned potential PET-MAD choosing the steps (97 atoms): 766 s on 16 vCPUs (AMD EPYC).", "rev-vdW-DF2 relaxation of a slab in our DFT code (90 atoms): 31 s on 16 vCPUs (AMD EPYC).", "rev-vdW-DF2 single point on a slab in our DFT code, with a search for lower electronic states, 3 runs (90 to 97 atoms): 43 to 650 s each on 16 vCPUs (Intel Xeon).", "r²SCAN+rVV10 single point on a slab in our DFT code, with a search for lower electronic states, 2 runs (90 to 97 atoms): 135 to 200 s each on 16 vCPUs (AMD EPYC, Intel Xeon).", "optB88-vdW single point on a slab in our DFT code, with a search for lower electronic states, 2 runs (90 to 97 atoms): 32 to 141 s each on 16 vCPUs (AMD EPYC, Intel Xeon).", "RPBE single point on a slab in our DFT code, with a search for lower electronic states, 2 runs (90 to 97 atoms): 42 to 87 s each on 16 vCPUs (AMD EPYC, Intel Xeon).", "searches for saddles and their ends with a learned potential, and not DFT (97 atoms): 30 s on one shared H100.", "rev-vdW-DF2 force constants of an adsorbate by finite differences in our DFT code, 2 runs (97 atoms): 487 to 489 s each on 16 vCPUs (Intel Xeon)."]}